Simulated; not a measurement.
{"formula": "Mg2HfO4", "space_group": "C2/m", "property": "doping limits", "method": {"name": "r²SCAN supercells of the charged native defects, at one k-point, corrected for their size, and set against HSE06's band edges", "program": "VASP 6.6.1, with our DFT code for the band edges and the permittivity, and pydefect 0.10.1 for the correction", "known_error": "Where two crystals' limits differed by 0.75 eV or more, the one with the lower value had reached the higher measured carrier density in 26 of 26 p-type pairs, mostly against three oxides, and 36 of 47 n-type ones, and in wide gaps the limits can be too hopeful by 0.7 eV or more."}, "notes": ["The limits are from vacancies of Mg, Hf and O; interstitial Mg, Hf and O; the antisites O on Mg, O on Hf, Mg on O, Hf on O, Hf on Mg and Mg on Hf. Net charges are in brackets, with any spin. With its electrons paired, each is taken at its usual charges, or, if it has none, at growing charges of both signs, up to one that is too great for it, and beyond 4 only as far as its ions' full charges lead. Unpaired electrons are tried where one of those states has a level for them. A listed state needn't be the defect's stable one anywhere in the gap, and at a high charge may include carriers that the host traps beside it. The supercell has 63 atoms, and its images lie 9.8 Å apart. There, at one mean-value k-point, away from Γ, VASP relaxed 92 defect structures with PBEsol, and then, with r²SCAN, each defect's best at each charge that it held. A relaxation stops, often at its first step in the second functional, once it is predicted to gain under 4 meV more in the first or 8 meV in the second, and that gain is counted. One that runs out of steps may have up to 50 meV left. The size correction (after Kumagai and Oba) uses a static permittivity of 5.6 to 19.1 by axis.", "A limit is the Fermi level at which the first of these native defects costs nothing, and says nothing of whether a dopant dissolves or is shallow.", "The remaining notes are on the crystal's structure and ground state.", "The gap in r²SCAN is typically 20 to 30% too narrow, by our tests."], "caution": "Some of these results are doubtful; see the notes after them.", "values": {"host_band_gap_eV": 5.49, "p_type_limit_above_valence_band_eV": 1.74, "n_type_limit_below_conduction_band_eV": -0.14, "growth_for_these_limits": "the best for each doping", "are_only_lower_bounds": true}, "structure": {"cell": {"a": 10.979, "b": 3.302, "c": 5.133, "beta": 106.39}, "sites": [["Mg", "4i", 0.3538, 0, 0.4777], ["Hf", "2a", 0, 0, 0], ["O", "4i", 0.1628, 0, 0.3217], ["O", "4i", 0.4478, 0, 0.2057]], "relaxed_in": "r²SCAN", "starting_structure": "a calculated one from the Alexandria database"}, "ground_state": {"method": "r²SCAN", "program": "our DFT code", "energy_above_hull_meV_per_atom": 90, "magnetic_order": "none"}, "notes_on_the_results": {"notes": ["Aligned by the mean electrostatic potential, HSE06's valence-band top lies 0.76 eV below r²SCAN's, and its conduction-band bottom 0.26 eV above r²SCAN's, whose gap is 4.46 eV with the supercell's settings. These values leave out spin–orbit coupling, which hardly changes the ground state's gap. HSE06 can make a gap this wide too narrow, and both limits too hopeful. In our tests the limits were up to 0.7 eV too hopeful in main-group oxides and nitrides, and the gaps fell shortest in salts, while those of titanates and a tantalate were about right. The chemical potentials are bounded by the crystal's competing phases, calculated in our DFT code with r²SCAN at 0 K, and by O₂ at 1000 K and 1 bar, with free energies from CODATA and the NIST-JANAF tables. Any lower form of its own formula is ignored. These energies put the crystal 90 meV per atom above its competing phases of other formulas, so it is taken as level with them, which narrows the chemical potentials' range or fixes them. No growth is in equilibrium with so unstable a crystal. Its own atoms' chemical potentials are on average 0.09 eV higher than those that are used, and one element's may be many times that, which could shift a limit either way.", "p-type limit: 1.74 eV, counted from the valence-band top into the gap. With the Fermi level there, Hf on Mg (2+) costs nothing. This is with chemical potentials, counted from the elements at 0 K, of −4.85 eV for Mg, −9.21 eV for Hf and −1.10 eV for O, in equilibrium with O₂ gas at 1000 K and 1 bar, solid HfO₂ from the Materials Project and solid MgO from the Materials Project.", "In that growth, with the Fermi level at the valence-band top, the formation energies, in the order in which the donors would pin it, are −3.48 eV for Hf on Mg (2+), −2.68 eV for interstitial Mg (2+), −4.25 eV for interstitial Hf (4+), −3.13 eV for Mg on O (4+), −1.21 eV for the O vacancy (2+), −3.30 eV for Hf on O (6+), −1.31 eV for Hf on O (5+, spin 1/2), −0.53 eV for Mg on O (3+, spin 1/2), −0.47 eV for interstitial Hf (3+, spin 1/2), 0.72 eV for Hf on O (4+), 1.27 eV for Hf on Mg (+, spin 1/2), 2.79 eV for Mg on O (2+), 4.44 eV for Hf on O (3+, spin 1/2), 1.88 eV for the O vacancy (+, spin 1/2), 4.03 eV for O on Mg (2+), 8.46 eV for Hf on O (2+, spin 1), 4.26 eV for O on Mg (+, spin 1/2), 7.89 eV for O on Hf (+, spin 3/2) and 13.22 eV for Hf on O (+, spin 1/2). For a lower form of Hf on O (4+) and a lower form of Hf on O (6+) there is only a rough estimate from PBEsol, by which each would pin the Fermi level later. Hf on Mg (2+) has 5 O at 1.96 to 2.14 Å, where Mg had 5 O at 1.96 to 2.32 Å.", "n-type limit: −0.14 eV, counted from the conduction-band bottom into the gap, and so inside the band. Only with the Fermi level there would Mg on Hf (2−) cost nothing. In a gap this wide, the error in that edge leaves it open whether n-type doping is hindered. This is with chemical potentials, counted from the elements at 0 K, of −0.27 eV for Mg, −0.06 eV for Hf and −5.67 eV for O, in equilibrium with solid HfO₂ from the Materials Project, solid MgO from the Materials Project and solid Hf₆O (structure by analogy). The limit depends on how stable solid Hf₆O really is, for which only a predicted structure was used.", "In that growth, with the Fermi level at the conduction-band bottom, the formation energies, in the order in which the acceptors would pin it, are 0.28 eV for Mg on Hf (2−), 0.49 eV for the Mg vacancy (2−), 0.76 eV for interstitial O (2−), 2.36 eV for O on Mg (4−), 4.64 eV for the Hf vacancy (4−), 8.34 eV for O on Hf (6−), 5.56 eV for Mg on O (4−), 5.70 eV for Hf on O (4−), 4.76 eV for Hf on O (3−, spin 1/2), 4.95 eV for O on Mg (3−, spin 1/2), 3.61 eV for Mg on O (2−), 10.13 eV for O on Hf (5−, spin 1/2), 4.32 eV for Hf on O (2−), 11.28 eV for O on Hf (4−), 3.29 eV for Mg on O (−, spin 1/2), 7.08 eV for O on Mg (2−), 3.79 eV for interstitial O (−, spin 1/2), 4.27 eV for Hf on O (−, spin 1/2), 4.36 eV for Mg on Hf (−, spin 1/2), 13.41 eV for O on Hf (3−, spin 1/2), 5.35 eV for the Mg vacancy (−, spin 1/2), 15.69 eV for O on Hf (2−), 10.54 eV for O on Mg (−, spin 1/2) and 18.74 eV for O on Hf (−, spin 1/2). Where a defect costs more at a greater charge, by these energies it never takes that charge with the Fermi level in the gap. For the Hf vacancy (3−) there is only a rough estimate from PBEsol, by which it would pin the Fermi level later. Mg on Hf (2−) has 6 O at 2.03 to 2.25 Å, where Hf had 6 O at 2.06 to 2.12 Å.", "O on Mg (4+), O on Mg (3+) and O on Hf (2+) are left out, since each doesn't hold that charge here, and takes electrons from the valence band or from distant atoms. Mg on O (3−) is left out, since it doesn't hold that charge here, and gives electrons to the conduction band or to distant atoms. Whether a defect holds a charge was tested only in PBEsol or r²SCAN, so a state that is left out might be held with the Fermi level between r²SCAN's band edge and HSE06's. The n-type limit lies beyond r²SCAN's own band edge, so such a state could pin the Fermi level sooner. A hole or an electron in a wide orbital that is made of a band's own states is taken to move with that band's edge from r²SCAN to HSE06. The formation energies above include that change, which is 0.76 eV for the Mg vacancy (−, spin 1/2).", "A self-trapped electron in the perfect crystal, which isn't counted here, costs nothing with the Fermi level 0.19 eV below the conduction-band bottom, so by this method it pins the Fermi level there first."]}, "run_times": {"this_property": ["Our DFT code, r²SCAN single point (7 atoms, 120 k-points): 6 s on 4 vCPUs (AMD EPYC).", "Our DFT code, HSE06 single point with band energies (7 atoms, 72 k-points, bands at 1 k-point): 24 s on 16 vCPUs (AMD EPYC).", "Our DFT code, r²SCAN single point with band energies (7 atoms, 225 k-points, bands at 4 k-points): 8 s on 4 vCPUs (AMD EPYC).", "Our DFT code, r²SCAN DFPT Γ-point phonons, permittivity and Born charges with their ground state (7 atoms, 120 k-points, further k-points of its own for the field's response): 14 s on 16 vCPUs (AMD EPYC).", "pydefect, finite-size charge corrections, 138 runs: 1 to 4 s each on 4 vCPUs, summing to 6.6 min.", "Its runs, timed or not, include those on the perfect crystal, and any on an element, but not those behind its hull of competing phases."]}}